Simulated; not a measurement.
{"formula": "RhVO4", "space_group": "Cmcm", "property": "surface energy and band edges", "of": {"face": "(1 1 0)", "termination": "V, with O at 0.45 Å beneath it as cut"}, "method": {"name": "r²SCAN on a slab, with HSE06 for the band edges that are marked so", "program": "dft", "known_error": "In our tests on ten faces, ionisation energies were on average 0.4 eV off in HSE06 and 0.8 in r²SCAN, and up to 1.1 and 1.7 too low (MgO), and seven faces' affinities 0.3 and 0.4 eV off on average, and up to 0.9 and 1.2; the surface energy is untested."}, "notes": ["The band edges are the crystal's own, and leave out the face's states in the gap.", "The cut breaks 6.4 V–O (1.80 Å) bonds per nm², for the two new faces together.", "The slab is bare and stoichiometric. A learned potential (PET-OMat) chose its cut and starting positions, from which r²SCAN relaxed it, with its middle held. A reconstruction may have been missed."], "caution": "Some of these results are doubtful; see the notes after them.", "structure": {"cell": {"a": 5.555, "b": 8.363, "c": 6.203}, "sites": [["Rh", "4a", 0, 0, 0], ["V", "4c", 0, 0.3536, 0.25], ["O", "8f", 0, 0.2356, 0.0357], ["O", "8g", 0.2344, 0.9778, 0.25]], "relaxed_in": "r²SCAN", "starting_structure": "a calculated one from the Open Quantum Materials Database", "slab": {"atoms": 60, "thickness_A": 23.1, "surface_cell": {"a": 5.02, "b": 6.2, "gamma": 90.0}}}, "values": {"surface_energy_J_per_m2": 1.26, "ionisation_energy_eV": 7.68, "electron_affinity_eV": 6.91, "ionisation_energy_hse06_eV": 9.16, "electron_affinity_hse06_eV": 7.03, "gap_at_face_eV": 0.11, "filled_surface_states_above_valence_top_eV": 0.66, "tensile_surface_stress_averaged_over_directions_N_per_m": 0.3, "outer_atoms_move_out_from_slab_middle_A": {"V": -1.3}}, "ground_state": {"method": "r²SCAN", "program": "dft", "energy_above_hull_meV_per_atom": 0, "magnetic_order": "none"}, "notes_on_the_results": {"notes": ["Relaxing moves V atoms by up to 1.3 Å, so the values are of a face that has rearranged, and may no longer end as it was cut.", "The band edges in HSE06 rest on its gap for the crystal, of 2.13 eV. In our tests on eight semiconductors of Ru or Ir, HSE06's gaps were 0.3 eV wider than measured on average, and r²SCAN's were the nearer in six.", "HSE06 changes the step in potential across the face by 0.6 eV, far more than usual, so its band edges are less sure.", "The remaining notes are on the crystal's structure and ground state.", "In our tests on compounds of Rh, Ir, Pd, Pt or Au with oxygen or a halogen, so narrow a gap in r²SCAN was typically 45 to 65% narrower than HSE06's, which may itself be too wide."]}, "run_times": {"this_property": ["The learned potential PET-OMat, first guess at the structure, which DFT may not use (12 atoms): 8 s on 4 vCPUs (AMD EPYC).", "The learned potential PET-OMat, screening and relaxations of candidate slabs, 3 runs (at most 128 atoms): from 93 s (1 face) to 10 min (13 faces) on 16 vCPUs, summing to 14 min.", "r²SCAN relaxation in a fixed cell, 10 runs (cell with vacuum): from 26 s (48 atoms, 15 k-points, 5 steps) to 1.8 min (72 atoms, 32 k-points, 5 steps) on 16 vCPUs (AMD EPYC), summing to 8.5 min.", "r²SCAN single point, 15 runs: from 10 s (48 atoms, 8 k-points, cell with vacuum) to 96 s (72 atoms, 55 k-points, cell with vacuum) on 16 vCPUs (AMD EPYC), summing to 8.1 min.", "r²SCAN single point (12 atoms, 252 k-points): 20 s on 4 vCPUs (AMD EPYC).", "r²SCAN single point with band energies, 3 runs (bands at 22 k-points, cell with vacuum): from 54 s (72 atoms, 18 k-points) to 2.8 min (60 atoms, 99 k-points) on 16 vCPUs, summing to 5.2 min.", "r²SCAN single point with band energies (12 atoms, 180 k-points, bands at 1 k-point): 9 s on 4 vCPUs (AMD EPYC).", "HSE06 single point with band energies (12 atoms, 180 k-points, bands at 1 k-point): 20 s on 16 vCPUs (AMD EPYC).", "HSE06 single point, 4 runs (cell with vacuum): from 70 s (36 atoms, 16 k-points) to 2.6 min (48 atoms, 8 k-points) on 16 vCPUs, summing to 7.8 min.", "Together these used 12 vCPU-hours.", "These runs were for 4 cuts of its faces together."]}}